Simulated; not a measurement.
{"formula": "TaMoFe4", "space_group": "F-43m", "property": "magnetic moments under pressure", "method": {"name": "r²SCAN, from cells of slightly less and more volume with the shape and atoms relaxed, at 0 K", "program": "dft", "known_error": "In our tests of r²SCAN on three strongly magnetic metals, the net moment's fall with pressure was within 12% of the measured one in two of them, but three times too small in YFe₂, and in 29 crystals whose d ln m/d ln V was 1 or more, another meta-GGA found no magnetic order in half, and typically differed by a factor of two in the rest."}, "notes": ["The values leave out spin–orbit coupling.", "The remaining notes are on the crystal's structure and ground state.", "r²SCAN puts the magnetic metals Cr, Fe and Co too low in energy beside many of their compounds, so one that has been made can seem unstable, most of all where that element is among its competing phases.", "r²SCAN can give a metal moments that are too large, or that the real one lacks, and can choose the wrong order."], "values": {"log_moment_slope_with_log_volume": 1.15, "hydrostatic_bulk_modulus_GPa": 202}, "structure": {"cell": {"a": 6.82}, "sites": [["Ta", "4a", 0, 0, 0], ["Mo", "4c", 0.25, 0.25, 0.25], ["Fe", "16e", 0.6247, 0.6247, 0.6247]], "relaxed_in": "r²SCAN", "starting_structure": "a calculated one from the Alexandria database"}, "ground_state": {"method": "r²SCAN", "program": "dft", "energy_above_hull_meV_per_atom": 77, "magnetic_order": "ferromagnetic"}, "notes_on_the_results": {"notes": ["With 2% less and more volume (steps of 0.02 in ln V), and the shape and atoms relaxed, in the same magnetic order, the pressure changes by +4.26 and −3.81 GPa, which is a bulk modulus of 202 GPa.", "The integral of the spin density's size, which is 1.95 μB per atom, changes by −2.24% when squeezed and by +2.35% when stretched, so d ln m/d ln V is 1.15. The net moment changes by −0.137 and +0.160 μB per formula unit."]}, "run_times": {"this_property": ["r²SCAN relaxation in a fixed cell, 3 runs (6 atoms, 10×10×10 k-mesh, spin-polarised, 3 steps): 11 to 12 s each on 16 vCPUs (Intel Xeon), summing to 35 s."]}}